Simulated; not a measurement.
{"formula": "Cr6RhIr5", "space_group": "Immm", "property": "Bader charges", "method": {"name": "r²SCAN, with Bader's analysis of the density", "program": "our DFT code", "known_error": "In our tests on over 100 crystals, our DFT code's and VASP's mean charges of an element differed by 0.01 e in the median, and by about 0.3 e at most, in perchlorates, where our DFT code's match a calculation with all the electrons."}, "notes": ["Sites are numbered by element in the order of the structure's list, and are given only where an element's atoms differ by 0.05 e or more.", "A Bader charge is not an oxidation state: in a salt it's usually smaller, and in an alloy it also counts how the atoms share the space.", "Our own script averages the atoms' charges, and gives any maximum of the density on a bond between two like atoms of a non-metal or metalloid to those atoms.", "Electrons between the atoms, as in an electride, count as an atom's unless the density has a maximum there.", "The values leave out spin–orbit coupling.", "The remaining notes are on the crystal's structure and ground state.", "r²SCAN puts the magnetic metals Cr, Fe and Co too low in energy beside many of their compounds, so one that has been made can seem unstable, most of all where that element is among its competing phases.", "r²SCAN can give a metal moments that are too large, or that the real one lacks, and can choose the wrong order.", "r²SCAN's large moments on Cr made several metals' volumes over 5% too large in our tests."], "structure": {"cell": {"a": 3.84, "b": 7.381, "c": 11.526}, "sites": [["Cr", "4g", 0, 0.2497, 0], ["Cr", "8l", 0, 0.2501, 0.3332], ["Rh", "2b", 0, 0.5, 0.5], ["Ir", "2c", 0.5, 0.5, 0], ["Ir", "4i", 0, 0, 0.1664], ["Ir", "4j", 0.5, 0, 0.3327]], "relaxed_in": "r²SCAN", "starting_structure": "a calculated one from the Alexandria database"}, "values": {"mean_charges_e": {"Cr": 0.93, "Rh": -0.67, "Ir": -0.98}, "charges_of_unlike_sites_e": {"Ir1": -0.97, "Ir2": -1.02, "Ir3": -0.94}, "mean_basin_volumes_Å3": {"Cr": 9.7, "Rh": 15.9, "Ir": 17.9}}, "ground_state": {"method": "r²SCAN", "program": "our DFT code", "energy_above_hull_meV_per_atom": 9, "magnetic_order": "antiferromagnetic"}, "run_times": {"this_property": ["Our DFT code, r²SCAN single point with Bader charges (24 atoms, 270 k-points, spin-polarised): 95 s on 16 vCPUs (Intel Xeon)."]}}